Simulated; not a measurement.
{"formula": "B", "space_group": "R-3m", "property": "Seebeck coefficient against doping and temperature", "of": {"carriers": "holes"}, "method": {"name": "Boltzmann equation at a constant relaxation time, on r²SCAN's bands with spin–orbit coupling", "program": "The DFT code and BoltzTraP2 26.3.1", "known_error": "In our only tests with gaps over 1 eV in r²SCAN, on three oxides and TiCoSb, whose gaps reach 2.2 eV, it fell short of all 14 measured coefficients, typically by a third."}, "notes": ["BoltzTraP2 interpolated the bands from 531 k-points that symmetry leaves distinct, and misses further points near the edges by about 1 meV.", "Each mass is that of one parabolic band with as many holes and the same conductivity or Seebeck coefficient.", "The values without an axis are for grains of all orientations side by side.", "While one sign of carrier conducts, the coefficient depends on how the relaxation time changes with energy, and not on its length. The second set of values has scattering in proportion to the density of states, which in doped crystals missed measurements by more, nearly always falling short, and sometimes had the wrong sign.", "Doping only moves the Fermi level in the static crystal's bands, which is crude at 10²¹ per cm³. Phonon drag and polarons are left out, and whether the crystal can be so doped or so heated isn't calculated.", "The remaining notes are on the crystal's structure and ground state.", "The gap in r²SCAN is typically 20 to 30% too narrow, by our tests."], "caution": "Some of these results are doubtful; see the notes after them.", "structure": {"cell": {"a": 4.899, "c": 12.514}, "sites": [["B", "18h", 0.1185, 0.8815, 0.3914], ["B", "18h", 0.1371, 0.8629, 0.1424]], "relaxed_in": "r²SCAN", "starting_structure": "a measured one from the Crystallography Open Database"}, "values": {"net_doping_per_cm3": [1e+18, 1e+19, 1e+20, 1e+21], "seebeck_coefficient_microvolt_per_K": {"300 K": [386, 198, 64, null], "600 K": [482, 287, 121, null], "900 K": [542, 346, 168, null]}, "seebeck_coefficient_with_scattering_by_density_of_states_microvolt_per_K": {"300 K": [334, 153, 36, null], "600 K": [425, 232, 73, null], "900 K": [478, 283, 108, null]}, "seebeck_coefficient_by_axis_microvolt_per_K": {"a": {"300 K": [387, 198, 65, null], "600 K": [482, 288, 122, null], "900 K": [543, 347, 168, null]}, "c": {"300 K": [380, 191, 53, null], "600 K": [464, 269, 97, null], "900 K": [523, 327, 156, null]}}, "conductivity_over_relaxation_time_1e18_per_ohm_m_s": {"300 K": [0.099, 0.98, 9.3, null], "600 K": [0.096, 0.95, 9.1, null], "900 K": [0.092, 0.92, 8.8, null]}, "conductivity_over_relaxation_time_by_axis_1e18_per_ohm_m_s": {"a": {"300 K": [0.14, 1.4, 13, null], "600 K": [0.14, 1.4, 13, null], "900 K": [0.13, 1.3, 13, null]}, "c": {"300 K": [0.013, 0.12, 1.0, null], "600 K": [0.011, 0.11, 0.92, null], "900 K": [0.0098, 0.096, 0.83, null]}}, "undoped_seebeck_coefficient_microvolt_per_K": {"900 K": 444}, "undoped_seebeck_coefficient_with_scattering_by_density_of_states_microvolt_per_K": {"900 K": 885}, "undoped_seebeck_coefficient_by_axis_microvolt_per_K": {"a": {"900 K": 501}, "c": {"900 K": -362}}, "undoped_conductivity_over_relaxation_time_1e18_per_ohm_m_s": {"900 K": 0.00075}, "undoped_conductivity_over_relaxation_time_by_axis_1e18_per_ohm_m_s": {"a": {"900 K": 0.001}, "c": {"900 K": 0.00015}}, "undoped_carriers_of_each_sign_per_cm3": {"900 K": 6100000000000000.0}, "fermi_level_below_the_valence_band_top_eV": {"300 K": [-0.05, 0.02, 0.17, null], "600 K": [-0.16, -0.03, 0.15, null], "900 K": [-0.29, -0.1, 0.12, null]}, "conductivity_mass_in_electron_masses": {"300 K": [0.28, 0.29, 0.3, null], "600 K": [0.29, 0.3, 0.31, null], "900 K": [0.31, 0.31, 0.32, null]}, "seebeck_mass_in_electron_masses": {"300 K": [0.43, 0.44, 0.47, null], "600 K": [0.46, 0.46, 0.49, null], "900 K": [0.49, 0.49, 0.52, null]}, "highest_power_factor_over_relaxation_time_1e10_W_per_m_K2_s": {"300 K": 4.3, "600 K": 14, "900 K": 28}, "doping_at_that_power_factor_per_cm3": {"300 K": 3e+19, "600 K": 3e+20, "900 K": 8e+20}, "seebeck_coefficient_at_that_power_factor_microvolt_per_K": {"300 K": 128, "600 K": 75, "900 K": 72}, "with_a_coefficient_of_at_least_100_microvolt_per_K": {"highest_power_factor_over_relaxation_time_1e10_W_per_m_K2_s": {"600 K": 14, "900 K": 28}, "doping_at_that_power_factor_per_cm3": {"600 K": 1e+20, "900 K": 3e+20}, "seebeck_coefficient_at_that_power_factor_microvolt_per_K": {"600 K": 102, "900 K": 101}}, "gap_of_these_bands_eV": 1.6}, "ground_state": {"method": "r²SCAN", "program": "dft", "energy_above_hull_meV_per_atom": 0, "magnetic_order": "none"}, "notes_on_the_results": {"notes": ["The bands have a gap of 1.60 eV, against a gap of 1.61 eV without spin–orbit coupling.", "Within 0.3 eV of their top, the valence bands have maxima at the zone-boundary point k = (0, 0, 1.5) (one valley). Here k is in the reciprocal axes of the conventional cell. Valleys with a barrier of under 15 meV between them count as one.", "The undoped values hang on the gap, and the coefficient above all on the assumption that electrons and holes have the same relaxation time. At 900 K they hold only for a perfect crystal, since a real one's defects can outnumber so few carriers. At 900 K the coefficient can be tens of μV/K off, since the sums count no state over 18 kT from the Fermi level. At 300 and 600 K the gap is too wide for the sums to give them.", "A null Seebeck coefficient at one doping is where the Fermi level would lie over 0.5 eV beyond the gap, which wasn't calculated.", "The highest power factor is sought among the dopings of 10¹⁷ to 10²¹ per cm³ that give the coefficient the carriers' own sign, and leave the Fermi level within 0.5 eV of the gap. At 900 K it is still rising at one of those limits. At 600 and 900 K its coefficient is under 100 μV/K in size, so the carriers' own conduction of heat would leave a poor thermoelectric.", "The remaining notes are on the crystal's structure and ground state.", "Learned potentials relaxed some other structures of this formula and put them higher, and DFT didn't calculate them, so one may still be lower."]}, "run_times": {"this_property": ["r²SCAN+SOC single point with band energies, 4 runs (12 atoms, 5×5×5 k-mesh): from 5 s (bands at 23 k-points) to 30 s (bands at 259 k-points) on 16 vCPUs, summing to 64 s.", "BoltzTraP2, band interpolation and Boltzmann transport (12 atoms, 5 bands, 531 irreducible k-points): 24 s on 4 vCPUs (AMD EPYC).", "BoltzTraP2, band interpolation and search for valleys (12 atoms, 5 bands, 531 irreducible k-points): 20 s on 4 vCPUs (AMD EPYC).", "Together these used 20 vCPU-minutes."]}}